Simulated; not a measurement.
{"series": "Ta(CH3)3Cl2* → Ta(CH3)2Cl2* + CH3* on Al₃Ta(110)", "what_changes": "the layer that covers the face", "about": "These values are gathered from the members' own records, and the series may have further members that aren't given here. A pair of members is compared in the methods that have both. The methods disagree on it if two put it in opposite orders, each by more than any stated margin, and it's otherwise too close to tell if one is within that margin. Signs are counted likewise. A percentage is null where the mean size is within the margin. Agreement between methods doesn't show that they're right.", "quantities": [{"quantity": "the top above the free molecule, in eV", "methods_and_checks": ["Plane-wave PAW DFT. rev-vdW-DF2 made the structures and vibrations, from starts that learned potentials proposed, and r²SCAN+rVV10, optB88-vdW and RPBE are single points on those structures. optB88-vdW is close kin to rev-vdW-DF2, so their agreement shows little. RPBE has no dispersion, so it binds large fragments too weakly, to the slab and to each other. A star marks what is adsorbed. Energies are electronic, with no zero-point energy unless they say so. PET-MAD ran with D3 dispersion. A covered cell keeps its whole layer, and no barrier to getting through that is counted. Against 15 barriers of small molecules on Ru, Rh, Ir and NiAl, derived from measurements (three are those of functionals that match molecular beams, one of them RPBE), the mean absolute error was 0.41 eV (46% of the mean size) in rev-vdW-DF2, 0.50 (55%) in r²SCAN+rVV10, 0.35 (39%) in optB88-vdW and 0.16 (18%) in RPBE. On average rev-vdW-DF2 put the 7 from the gas 0.56 eV (77%) too low, the 5 splittings on the surface 0.29 eV (31%) too low and the 3 recombinations 0.28 eV (22%) too high. In rev-vdW-DF2, 29 differences between them of over 0.2 eV (0.87 on average) were 58% off, and 86% had the right sign. So rev-vdW-DF2 missed our pass mark (0.2 eV and 25%, with differences under 50% off and 85% right in sign). RPBE met it. Trends between faces are barely tested. No measured case had a halogen, a precursor or a large ligand, or was on Mo or a silicide. That check is of clean faces. Among spectators only two values were checked, water's binding among O on Ru and CO's barrier to burning among O on Rh (with 0.44 of a layer, against the measured 0.5), and the mean absolute error was 0.18 eV (20% of the mean size) in rev-vdW-DF2, 0.33 (37%) in r²SCAN+rVV10, 0.18 (21%) in optB88-vdW and 0.27 (30%) in RPBE. These are too few for a pass."], "members": [{"member": "none", "note": "The reactants are still whole on both sides of this saddle, so it only changes how they're bound. ", "rev-vdW-DF2": -0.23, "r²SCAN+rVV10": -0.17, "optB88-vdW": -0.28, "RPBE": 1.06}, {"member": "CH3CH(CH2)CH3*, 5 in the cell, or 3.6 a nm² (CH3CH(CH2)CH3 is isobutyl, C4H9)", "rev-vdW-DF2": 0.74, "r²SCAN+rVV10": 0.65, "optB88-vdW": 0.48, "RPBE": 2.48}, {"member": "Al*, 24 in the cell, or 17.2 a nm²", "note": "Its own record lists doubts.", "rev-vdW-DF2": 0.18, "r²SCAN+rVV10": 0.29, "optB88-vdW": 0.07, "RPBE": 1.44}, {"member": "H*, 24 in the cell, or 17.2 a nm²", "note": "On the lowest proposed path DFT couldn't converge this step's saddle, so the barrier is only an estimate, which may be too high or too low. Its own record lists doubts. ", "rev-vdW-DF2": 0.29, "r²SCAN+rVV10": 0.23, "optB88-vdW": 0.22, "RPBE": 1.79}, {"member": "Ta*, 25 in the cell, or 17.9 a nm²", "note": "Its own record lists doubts.", "rev-vdW-DF2": -5.17, "r²SCAN+rVV10": -5.98, "optB88-vdW": -4.99, "RPBE": -3.17}], "agreement": {"margin": 0.05, "all methods but RPBE": {"on_each_member's_sign": {"agree": 5, "disagree": 0}, "on_each_pair's_order": {"agree": 9, "disagree": 1}}, "all methods": {"on_each_member's_sign": {"agree": 4, "disagree": 1}, "on_each_pair's_order": {"agree": 9, "disagree": 1}}, "r²SCAN+rVV10 against rev-vdW-DF2": {"on_each_member's_sign": {"agree": 5, "disagree": 0}, "on_each_pair's_order": {"agree": 9, "disagree": 1}, "mean_difference": -0.158, "mean_absolute_difference_as_percent_of_the_mean_size": 17.1, "mean_absolute_difference_in_changes_between_members_as_percent_of_their_mean_size": 16.1}, "optB88-vdW against rev-vdW-DF2": {"on_each_member's_sign": {"agree": 5, "disagree": 0}, "on_each_pair's_order": {"agree": 10, "disagree": 0}, "mean_difference": -0.062, "mean_absolute_difference_as_percent_of_the_mean_size": 10.1, "mean_absolute_difference_in_changes_between_members_as_percent_of_their_mean_size": 7.6}, "RPBE against rev-vdW-DF2": {"on_each_member's_sign": {"agree": 4, "disagree": 1}, "on_each_pair's_order": {"agree": 10, "disagree": 0}, "mean_difference": 1.56, "mean_absolute_difference_as_percent_of_the_mean_size": 117.9, "mean_absolute_difference_in_changes_between_members_as_percent_of_their_mean_size": 15.6}}}]}